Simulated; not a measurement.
{"material": "amorphous SiO₂/largely crystalline HfO₂ with an oxide layer of 75% Ge and 25% Po", "family": "dipole layers between amorphous silica and largely crystalline hafnia", "design": {"dopant": "Po", "codopant": "Ge", "share": 75}, "added_cations_1e14_per_cm2": {"Ge": 5.44, "Po": 1.81}, "method": "Learned potentials made this structure. NEP89 quenched the two films, and PET-MAD relaxed them, and then, with every mass set to 25 u, melted the middle of the stack at 5000 K, held it at 3200 K for 4.5 ps, cooled it to 1400 K in 9 ps and then to 100 K, and relaxed it. r²SCAN at 500 eV (PAW, Γ point, dipole correction) then relaxed it for up to 12 steps, towards 0.12 eV/Å. Atoms tagged 0 stayed where the potentials put them, and those tagged 2 moved as one body. The undoped stacks' and crystalline oxides' values were calculated beforehand in the DFT code, with the same PAW files. A threshold shift is the vacuum step of a blank, which is the same stack with a layer of HfO₂, less this stack's.", "check_against_measurements": "This method missed its check: for six elements, differences between mean shifts were 0.32 V off, where 0.25 was allowed and predicting no change gives 0.44. That supports a large change's direction, and not its size. The other quantities are unchecked. No measured shift was compared for Ge. No measured shift was compared for Po.", "limits": "There is no silicon channel, gate metal or fixed charge, and the layer was put at the interface by hand. The potentials have no explicit long-range electrostatics. PET-MAD's energies favour large dipoles more than r²SCAN's do, so it probably exaggerates differences between layers. The slab's free faces can set its gap. The melt's height is fixed by an assumed volume for each oxide, which the added thickness mostly repeats.", "note": "This is one small glass. Its step scatters from glass to glass by 0.6 to 1.2 V, depending on the layer, so only the mean of many is a prediction. A state's shares are as the DFT code divides it among the atoms, and another division would give other shares.", "zero_of_the_shifts": "The blank only adds HfO₂ to HfO₂, which should shift nothing, yet its vacuum step lies 0.26 ± 0.05 V from that of the stack with no layer, for an unknown cause. So the zero of these shifts is unsure by about that much, and those from the blank were mostly more negative than the measured ones.", "threshold_shift_of_all_cells_V": {"mean": -0.609, "standard_error": 0.074, "cells": 126, "mean_from_the_stack_with_no_layer": -0.348}, "r2SCAN": {"vacuum_step_hafnia_less_silica_eV": -1.369, "slab_gap_eV": 3.25, "highest_filled_state_shares": {"Si": 0.0, "O": 0.95, "Hf": 0.05, "Ge": 0.0, "Po": 0.0}, "lowest_empty_state_shares": {"Si": 0.03, "O": 0.5, "Hf": 0.04, "Ge": 0.09, "Po": 0.35}, "threshold_shift_V": -0.41, "largest_force_left_eV_per_angstrom": 0.117, "dopants": {"Ge": {"effective_coordination_number": 3.93, "oxygen_bond_angstrom": 1.758, "share_of_its_oxygens_on_Si": 0.18, "share_of_its_oxygens_on_Hf": 0.68}, "Po": {"effective_coordination_number": 3.53, "oxygen_bond_angstrom": 2.055, "share_of_its_oxygens_on_Si": 0.29, "share_of_its_oxygens_on_Hf": 0.29}}, "Si_O_Si_bridges": 43, "oxygens_on_one_Si": 10, "O_O_bonds": 0}, "structure_from_the_learned_potentials": {"cell_angstrom": [10.5, 10.5, 29.0], "elements": "Si O O Si O O O O O O O O O O Si O O O O Si O Si O Si O O O Si O O Si O Si Si O O O O O Si O O Si Si Si Si Si O O O O O O Si Si O O O Si Si Si Si O O O O O O Si Si O O O O O Hf O O Hf Hf O O O Hf Hf O Hf O Hf O O Hf O O O O O O O O O O Hf Hf O Hf O Hf Hf Hf O O Hf O O O O O O O O Hf O O O O O O Hf O O Hf O Hf Hf O Hf O Hf Hf Hf O O O O O O Ge O O O Ge O O Ge Po Ge O O O O Ge O O O Ge Po O", "tags": "011000001100101101111111010100100110011011101011111001101100001100000110122221121212221222111222221221211121111121112211121121211222111122212122111111111111111111111111", "positions_angstrom": [[5.218, 5.362, 7.841], [3.811, 7.594, 15.525], [8.312, 3.818, 9.127], [4.324, 3.213, 5.952], [1.137, 1.319, 5.768], [6.629, 0.207, 5.97], [0.399, 10.289, 7.922], [4.559, 6.758, 7.282], [3.031, 10.111, 14.712], [7.248, 10.027, 15.293], [2.836, 3.386, 5.31], [2.194, 7.564, 6.498], [1.106, 8.63, 9.813], [7.838, 1.337, 8.088], [0.978, 2.818, 9.06], [9.198, 6.067, 10.114], [4.456, 1.588, 6.081], [8.882, 9.086, 9.327], [4.473, 5.81, 12.113], [8.02, 1.051, 12.022], [5.338, 5.642, 9.441], [4.898, 0.059, 9.766], [5.244, 0.997, 14.952], [6.152, 10.401, 14.17], [0.028, 6.51, 5.35], [5.23, 9.093, 13.788], [10.154, 7.907, 7.503], [2.754, 8.5, 9.921], [5.563, 3.87, 5.076], [4.366, 4.037, 7.375], [3.367, 2.599, 10.811], [4.326, 9.26, 6.129], [7.028, 4.199, 5.778], [9.496, 4.923, 8.994], [2.825, 7.805, 13.248], [3.38, 8.829, 8.494], [7.637, 2.713, 5.986], [3.704, 9.672, 10.611], [8.578, 10.097, 11.596], [1.472, 2.885, 6.046], [3.099, 6.93, 10.284], [7.512, 7.729, 11.148], [8.656, 6.638, 11.538], [0.607, 7.782, 6.18], [3.739, 8.668, 14.346], [0.201, 0.11, 6.301], [7.775, 9.203, 10.517], [3.519, 4.153, 10.291], [9.092, 1.885, 12.869], [4.524, 4.54, 17.035], [9.754, 9.977, 14.126], [1.792, 2.91, 7.638], [9.182, 0.542, 5.989], [4.106, 5.638, 10.513], [8.498, 2.221, 9.267], [9.522, 5.233, 7.399], [7.75, 1.859, 10.653], [4.561, 1.581, 10.299], [10.381, 8.952, 8.735], [7.81, 1.194, 6.486], [5.103, 0.162, 6.522], [3.623, 8.076, 7.068], [1.976, 2.129, 10.109], [10.098, 1.95, 9.167], [5.194, 0.178, 8.13], [0.514, 9.245, 5.465], [6.644, 5.122, 7.073], [0.252, 3.848, 5.573], [9.777, 5.136, 5.812], [3.715, 0.902, 15.469], [6.325, 9.866, 10.218], [8.309, 4.967, 5.09], [4.289, 1.916, 19.487], [5.496, 8.457, 22.099], [5.498, 5.738, 21.915], [2.0, 6.993, 23.497], [1.999, 5.739, 21.915], [2.543, 6.354, 18.176], [7.686, 8.565, 16.783], [5.494, 1.737, 23.488], [0.438, 6.697, 19.476], [3.745, 0.444, 23.853], [3.841, 4.418, 20.332], [7.246, 9.575, 22.385], [0.247, 4.33, 22.402], [1.994, 3.212, 22.106], [5.391, 3.617, 18.974], [7.243, 2.885, 23.922], [8.993, 1.738, 23.491], [8.996, 3.216, 22.11], [5.439, 5.82, 18.852], [4.358, 6.81, 17.278], [6.152, 2.335, 17.613], [7.246, 8.139, 23.919], [1.99, 0.489, 21.902], [9.0, 5.744, 21.921], [8.993, 0.49, 21.902], [1.998, 8.46, 22.098], [3.593, 9.967, 20.21], [0.244, 2.884, 23.924], [5.495, 0.487, 21.901], [8.935, 1.855, 15.619], [3.746, 4.327, 22.395], [4.718, 0.1, 18.55], [0.166, 4.371, 20.381], [2.014, 5.078, 19.687], [3.748, 8.141, 23.918], [8.953, 7.643, 20.096], [9.172, 3.238, 19.584], [2.16, 1.628, 19.911], [3.294, 2.518, 15.197], [0.33, 3.842, 15.01], [5.497, 6.991, 23.498], [8.551, 7.596, 15.014], [3.722, 7.308, 20.457], [9.557, 4.057, 17.809], [7.243, 0.443, 23.858], [3.75, 5.696, 23.87], [8.959, 7.394, 18.002], [9.096, 10.046, 17.187], [1.605, 0.139, 18.782], [3.747, 9.576, 22.381], [8.529, 1.548, 18.653], [8.19, 4.807, 15.565], [7.247, 5.696, 23.875], [0.221, 6.136, 16.273], [8.997, 8.462, 22.107], [1.603, 5.149, 12.668], [9.939, 0.011, 19.0], [5.497, 3.212, 22.103], [0.254, 5.697, 23.878], [1.993, 1.737, 23.49], [7.034, 7.24, 20.388], [1.844, 3.363, 13.772], [7.618, 1.123, 16.928], [1.076, 8.569, 17.604], [0.248, 9.578, 22.383], [0.242, 0.443, 23.858], [8.999, 6.994, 23.503], [2.299, 8.564, 19.34], [7.246, 4.33, 22.4], [1.052, 1.546, 14.008], [3.744, 2.885, 23.919], [0.251, 8.14, 23.917], [4.039, 8.626, 18.118], [6.689, 0.705, 12.887], [8.056, 5.549, 12.591], [9.829, 4.572, 16.179], [3.661, 0.692, 17.032], [5.891, 4.064, 14.486], [3.145, 2.656, 12.396], [5.357, 6.723, 20.354], [9.873, 7.457, 12.315], [0.276, 9.08, 20.306], [9.891, 1.258, 14.304], [7.016, 5.91, 14.41], [0.258, 7.071, 17.741], [8.335, 9.446, 19.774], [0.462, 4.331, 9.387], [6.462, 9.991, 17.749], [0.07, 1.733, 20.037], [3.014, 6.033, 13.102], [7.195, 3.833, 20.055], [6.303, 7.137, 16.509], [3.218, 4.952, 14.567], [4.443, 3.939, 15.419], [10.35, 8.088, 14.189], [1.998, 3.302, 18.862]]}, "structure_after_r2SCAN": {"cell_angstrom": [10.5, 10.5, 29.0], "elements": "Si O O Si O O O O O O O O O O Si O O O O Si O Si O Si O O O Si O O Si O Si Si O O O O O Si O O Si Si Si Si Si O O O O O O Si Si O O O Si Si Si Si O O O O O O Si Si O O O O O Hf O O Hf Hf O O O Hf Hf O Hf O Hf O O Hf O O O O O O O O O O Hf Hf O Hf O Hf Hf Hf O O Hf O O O O O O O O Hf O O O O O O Hf O O Hf O Hf Hf O Hf O Hf Hf Hf O O O O O O Ge O O O Ge O O Ge Po Ge O O O O Ge O O O Ge Po O", "tags": "011000001100101101111111010100100110011011101011111001101100001100000110122221121212221222111222221221211121111121112211121121211222111122212122111111111111111111111111", "positions_angstrom": [[5.218, 5.362, 7.841], [4.433, 7.657, 15.584], [8.358, 3.789, 9.145], [4.324, 3.213, 5.952], [1.137, 1.319, 5.768], [6.629, 0.207, 5.97], [0.399, 10.289, 7.922], [4.559, 6.758, 7.282], [3.565, 10.2, 14.916], [7.889, 9.974, 15.138], [2.836, 3.386, 5.31], [2.194, 7.564, 6.498], [1.121, 8.637, 9.806], [7.838, 1.337, 8.088], [1.033, 2.828, 9.082], [9.236, 6.1, 10.016], [4.456, 1.588, 6.081], [8.904, 9.131, 9.372], [4.687, 5.855, 12.074], [8.234, 1.022, 12.025], [5.379, 5.679, 9.425], [4.922, 0.091, 9.761], [5.866, 0.933, 15.292], [6.65, 10.459, 14.242], [0.028, 6.51, 5.35], [5.678, 9.212, 13.806], [10.154, 7.907, 7.503], [2.769, 8.538, 9.928], [5.563, 3.87, 5.076], [4.366, 4.037, 7.375], [3.471, 2.679, 10.8], [4.326, 9.26, 6.129], [7.028, 4.199, 5.778], [9.528, 4.902, 8.977], [3.269, 7.909, 13.408], [3.38, 8.829, 8.494], [7.637, 2.713, 5.986], [3.697, 9.737, 10.594], [8.513, 9.96, 11.731], [1.472, 2.885, 6.046], [3.152, 6.994, 10.354], [7.53, 7.663, 11.114], [8.755, 6.645, 11.463], [0.607, 7.782, 6.18], [4.24, 8.768, 14.455], [0.201, 0.11, 6.301], [7.759, 9.164, 10.543], [3.536, 4.243, 10.279], [9.523, 1.692, 12.684], [5.162, 4.521, 17.172], [10.59, 9.88, 14.014], [1.792, 2.91, 7.638], [9.182, 0.542, 5.989], [4.173, 5.705, 10.521], [8.568, 2.192, 9.245], [9.522, 5.233, 7.399], [7.903, 1.769, 10.648], [4.628, 1.633, 10.261], [10.381, 8.952, 8.735], [7.81, 1.194, 6.486], [5.103, 0.162, 6.522], [3.623, 8.076, 7.068], [2.047, 2.202, 10.16], [10.168, 1.937, 9.142], [5.194, 0.178, 8.13], [0.514, 9.245, 5.465], [6.644, 5.122, 7.073], [0.252, 3.848, 5.573], [9.777, 5.136, 5.812], [4.291, 0.957, 15.668], [6.327, 9.859, 10.232], [8.309, 4.967, 5.09], [4.888, 2.089, 19.658], [6.184, 8.611, 22.126], [6.185, 5.892, 21.942], [2.687, 7.146, 23.523], [2.686, 5.893, 21.942], [3.193, 6.549, 18.228], [8.312, 8.615, 16.716], [6.182, 1.891, 23.515], [1.01, 6.755, 19.462], [4.432, 0.598, 23.88], [4.504, 4.59, 20.354], [7.933, 9.728, 22.412], [0.934, 4.484, 22.429], [2.681, 3.366, 22.133], [6.018, 3.718, 19.099], [7.93, 3.038, 23.949], [9.681, 1.891, 23.517], [9.684, 3.369, 22.136], [6.133, 5.958, 18.901], [5.014, 6.972, 17.374], [6.722, 2.145, 17.923], [7.933, 8.292, 23.945], [2.677, 0.642, 21.928], [9.688, 5.897, 21.948], [9.68, 0.644, 21.928], [2.686, 8.613, 22.125], [4.336, 10.118, 20.236], [0.932, 3.037, 23.951], [6.182, 0.64, 21.927], [9.394, 1.814, 15.431], [4.434, 4.481, 22.422], [5.475, 0.354, 18.619], [0.844, 4.457, 20.42], [2.649, 5.222, 19.704], [4.435, 8.294, 23.944], [9.651, 7.799, 20.127], [9.84, 3.323, 19.647], [2.799, 1.79, 19.975], [3.906, 2.535, 15.23], [1.187, 3.762, 15.547], [6.185, 7.144, 23.524], [9.106, 7.585, 14.957], [4.426, 7.485, 20.481], [10.073, 4.382, 17.968], [7.93, 0.596, 23.884], [4.437, 5.849, 23.896], [9.567, 7.533, 17.998], [9.699, 10.117, 17.108], [2.315, 0.264, 18.864], [4.435, 9.729, 22.408], [9.356, 1.73, 18.464], [9.055, 4.765, 15.346], [7.935, 5.85, 23.902], [0.842, 6.319, 16.28], [9.685, 8.615, 22.134], [1.923, 5.339, 13.115], [10.686, 0.095, 18.904], [6.184, 3.365, 22.13], [0.942, 5.85, 23.905], [2.68, 1.891, 23.516], [7.714, 7.454, 20.413], [2.352, 3.42, 13.965], [8.26, 1.142, 16.926], [1.628, 8.78, 17.719], [0.936, 9.731, 22.41], [0.929, 0.596, 23.885], [9.687, 7.148, 23.53], [3.019, 8.755, 19.383], [7.934, 4.483, 22.427], [1.436, 1.699, 13.902], [4.432, 3.038, 23.945], [0.939, 8.294, 23.944], [4.743, 8.79, 18.125], [6.961, 0.969, 13.024], [8.312, 5.562, 12.579], [10.523, 4.707, 16.338], [4.203, 0.884, 17.238], [6.532, 3.994, 14.702], [3.439, 2.801, 12.393], [6.056, 6.887, 20.39], [10.001, 7.528, 12.104], [0.976, 9.185, 20.33], [10.334, 1.151, 14.14], [7.598, 5.838, 14.552], [0.86, 7.244, 17.76], [9.086, 9.617, 19.737], [0.494, 4.333, 9.402], [7.112, 10.012, 17.666], [0.719, 1.805, 20.056], [3.453, 6.13, 13.297], [7.862, 3.914, 20.11], [6.942, 7.129, 16.502], [3.895, 5.014, 14.658], [5.032, 3.955, 15.549], [10.787, 7.931, 13.905], [2.643, 3.46, 18.882]]}, "run_times": ["melt and quench of 2 cells with the learned potential PET-MAD, 64 runs (168 atoms): 3,401 to 5,595 s each on 4 vCPUs (AMD EPYC, Intel Xeon).", "r²SCAN relaxation, 128 runs (168 atoms): 415 to 2,333 s each on 16 vCPUs (AMD EPYC, Intel Xeon).", "HSE06 single point, 4 runs (168 atoms): 967 to 1,011 s each on 16 vCPUs (AMD EPYC)."]}